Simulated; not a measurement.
{"formula": "Mg2InPN4", "space_group": "Pmn2_1", "property": "point defect", "of": {"defect": "Mg vacancy"}, "method": {"name": "HSE06 supercell at one k-point, with the atoms held where r²SCAN left them after a search in PBEsol, and corrected for its size", "program": "VASP 6.6.1, with our DFT code for the band gap and the permittivities, and pydefect 0.10.1 for the correction", "known_error": "This sort of defect wasn't checked systematically, but donors' levels deeper than 0.1 eV were 0.3 eV from measured ones on average, and anion vacancies' 0.5 eV; it binds localised holes less deeply than our study in r²SCAN, by up to 2 eV in the widest gaps."}, "notes": ["Charges from +4 to −2 were calculated, in a supercell of 64 atoms whose images lie 10.0 Å apart. There, at one mean-value k-point, away from Γ, VASP relaxed 51 defect structures with PBEsol, and then, with r²SCAN, the best at each charge that the defect held. A relaxation stops, often at its first step in the second functional, once it is predicted to gain under 4 meV more in the first or 8 meV in the second, and that gain is counted. One that runs out of steps may have up to 50 meV left. The size correction (after Kumagai and Oba) uses a static permittivity of 7.8 to 9.9 by axis.", "At a charge of 0 or above, the vacancy's holes can bond the anions around it in many ways. So further starting structures brought those anions together, or moved one towards the empty site. The most promising new structures, if any, were also relaxed in r²SCAN, and count where it finds them clearly lower. A still lower one isn't ruled out.", "Only the nearest neighbours are listed, so longer bonds may be left out.", "The remaining notes are on the crystal's structure and ground state.", "The gap in r²SCAN is typically 20 to 30% too narrow, by our tests."], "caution": "Some of these results are doubtful; see the notes after them.", "values": {"host_band_gap_eV": 3.22, "stable_charges": null, "transition_levels": [{"charges": "+4/+1", "above_valence_band_eV": null, "below_conduction_band_eV": null}, {"charges": "+1/-1", "above_valence_band_eV": null, "below_conduction_band_eV": null}, {"charges": "-1/-2", "above_valence_band_eV": 1.57, "below_conduction_band_eV": 1.64}]}, "structure": {"cell": {"a": 6.433, "b": 5.662, "c": 5.23}, "sites": [["Mg", "4b", 0.2472, 0.169, 0], ["In", "2a", 0, 0.3522, 0.4981], ["P", "2a", 0, 0.676, 0.9925], ["N", "2a", 0, 0.3938, 0.0828], ["N", "2a", 0, 0.6898, 0.6775], ["N", "4b", 0.2078, 0.8188, 0.1046]], "relaxed_in": "r²SCAN", "starting_structure": "a calculated one from the Alexandria database"}, "ground_state": {"method": "r²SCAN", "program": "our DFT code", "energy_above_hull_meV_per_atom": 8, "magnetic_order": "none"}, "notes_on_the_results": {"notes": ["VASP then ran HSE06 on four of the defect's structures and on the perfect cell, with the atoms held. Those are the states that were stable in r²SCAN or might become so, and the hybrid hasn't tested any other charge. The valence-band top is the perfect cell's highest level, moved by r²SCAN's step from its k-point to the true top, and the gap of 3.2 eV is HSE06's by our DFT code.", "As the Fermi level rises through the gap, the defect's charge seems to go from +4 to +1, then −1, then −2. (+4/+1) isn't settled: at a charge of +3, no state was found that holds its electron, but with a calculated band mass of 0.3 free-electron masses that would be bound too tightly for a hydrogen-like model. The charge of +1 may not be stable at all, since the state at a charge of +2 may lie lower. (+1/−1) isn't settled: at a charge of 0, a further hole may well be held like the one before it, but this method can't show by how much. Whatever that state's energy, the charges +1 and −1 cross 0.56 eV above the valence-band top and 2.66 eV below the conduction-band bottom, so the acceptor level is at least that deep. The charge of +1 may not be stable at all, since the state at a charge of 0 may lie lower. (−1/−2) lies 1.57 eV above the valence-band top and 1.64 eV below the conduction-band bottom.", "Counting from the valence-band top, the study from r²SCAN's energies, in the same gap, has (+4/+1) unsettled at 0.46 eV; (+1/−1) unsettled at 0.51 eV; (−1/−2) at 1.74 eV. That study's energy at a charge of −1 isn't plain r²SCAN's, whose self-interaction tends to spread a carrier. The trapped hole's energy is taken from its orbital, as calculated in the same structure without that carrier. Not all of that study's levels are settled.", "At a charge of −2, its 4 nearest N (at first 2.04 to 2.09 Å away) move about 0.1 Å outwards. At a charge of −1, with one unpaired electron and 64% of the atoms' spin on one N, its 4 nearest N (at first 2.04 to 2.09 Å away) move about 0.15 Å outwards. At a charge of +1, with one unpaired electron and 62% of the atoms' spin on one N, one N atom nearby moves 1.6 Å, and then has 1 N at 1.39 Å. At a charge of +4, one N atom nearby moves 2.3 Å, into the empty site, and then has 2 N at 1.36 Å.", "At a charge of +4, HSE06 leaves a force of 1.2 eV/Å, net of any in the perfect cell, on an atom, so that state might gain up to some tenths of an eV by relaxing. With self-interaction taken out, the study in r²SCAN traps a hole 1.74 eV from the valence-band top, at a charge of −1. Methods can differ by half an eV or more on such a carrier, even on one structure.", "These further numbers aren't settled. By HSE06's own states, at +4, +1, −1 and −2, (+4/+1) lies 0.47 eV above the valence-band top.", "The study in r²SCAN has these doubts, which the hybrid hasn't tested. With the Fermi level at the valence-band top, In on Mg's site and a distant vacancy of In together cost 1.3 eV less, so there this vacancy may turn into such a pair.", "HSE06 often makes so wide a gap too narrow, by a few tenths of an eV or, in the widest, by over 2 eV, so levels may lie further from one edge or both than is given, and one just inside the true gap may be missed."]}, "run_times": {"this_property": ["Our DFT code, r²SCAN single point (16 atoms, 48 k-points): 7 s on 4 vCPUs (Intel Xeon 6975P-C).", "Our DFT code, HSE06 single point with band energies (16 atoms, 54 k-points, bands at 2 k-points): 54 s on 16 vCPUs (AMD EPYC).", "Our DFT code, r²SCAN single point with band energies (16 atoms, 108 k-points, bands at 4 k-points): 18 s on 4 vCPUs (AMD EPYC).", "Our DFT code, r²SCAN DFPT Γ-point phonons, permittivity and Born charges with their ground state (16 atoms, 96 k-points, further k-points of its own for the field's response): 52 s on 16 vCPUs (AMD EPYC).", "pydefect, finite-size charge corrections, 61 runs: 2 to 3 s each on 4 vCPUs, summing to 2.1 min.", "Its runs, timed or not, include those on the perfect crystal, and the semilocal search for the defect's structures."]}}